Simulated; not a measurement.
{"formula": "BAs", "space_group": "F-43m", "property": "a dopant's or impurity's charge states, levels and formation energy", "of": {"defect": "Ge on As's site"}, "series": ["Guests on As's site in BAs (F-43m)", "Ge on As's site in different crystals"], "results": {"r²SCAN": {"method": {"name": "r²SCAN supercell at one k-point, searched from several starting structures in PBEsol, corrected for its size, and set against HSE06's band edges, with the energies of the states that are stable or nearly so from a larger supercell of 128 atoms at four k-points", "program": "VASP 6.6.1 for the supercells and the alignment of the band edges, and our DFT code for the host's permittivities, gap in HSE06 and competing phases, with our own scripts for the search, the relaxations and the size correction", "known_error": "As it's run here, 23 levels of single acceptors were 0.20 eV from measured ones on average, or 48% of their mean depth, and mostly too deep. It gave no value for 1 more, which may be the harder ones. The tests of the method as it's run here weren't blind: the calculation, and our rules for which values count, were refined after results on those cases had been seen, though nothing was fitted to them. With earlier builds and no larger supercell, a blind test missed our pass mark on 15 acceptors, whose depths were 0.20 eV from measured ones on average (75% of the mean depth), and mostly too large. Formation energies were checked only for 8 interstitial 3d metals in Si, and were 0.43 eV (16%) from measured ones on average, and mostly too low.", "formation_energies": "They are VASP's, all lowered by 0.05 eV, which is our DFT code's difference from it on single points at a charge of −1, each with its own elements. That is because VASP's PAW files here are lighter."}, "values": {"host_band_gap_in_HSE06_eV": 1.83, "stable_charges": [0, -1], "transition_levels": [{"charges": "0/-1", "rests_on": "a hydrogen-like model with r²SCAN's band mass", "above_valence_band_eV": 0.07, "below_conduction_band_eV": 1.76, "kind": "shallow acceptor"}], "formation_energy_with_fermi_level_at_valence_band_top_eV": {"0": 1.69, "-1": 1.76}, "formation_energy_with_fermi_level_in_mid_gap_eV": 0.84, "growth_for_these_energies": {"favours_the_defect": "most", "chemical_potentials_from_elements_at_0_K_eV": {"Ge": -0.18, "As": 0.0}, "in_equilibrium_with": ["the phases into which the crystal would decompose, in its place", "elemental As", "solid GeAs₂ from the Materials Project"]}}, "bader_charges": {"method": "Bader's partition of r²SCAN's density in our DFT code, on VASP's structures and spins, in units of e. They are usually much smaller than formal charges.", "by_the_cell's_charge": {"−1": {"guest": 0.49, "atom_that_it_replaces": -0.21, "nearest_neighbours": [{"element": "B", "count": 4, "mean_charge": 0.06, "in_the_perfect_crystal": 0.21}]}}}, "second_code": {"method": "Our DFT code repeated the stable states in r²SCAN as single points on VASP's structures and spins, with its own PAW files and its own energies of the elements. It then searched each for a lower electronic state, with the spin free and the atoms held. The structures, the band edges, any change in a larger supercell and any hydrogen-like estimate are taken from the first calculation, so those aren't checked.", "formation_energy_from_the_elements_in_mid_gap": {"VASP_eV": 0.71, "dft_eV": 0.66, "difference_as_percent": -6.6}, "search_by_charge": {"−1": "It found no state more than 0.05 eV lower."}}}, "HSE06": {"method": {"name": "HSE06 supercell at one k-point, with the atoms relaxed from where r²SCAN left them after a search in PBEsol, and corrected for its size, with r²SCAN's changes of energy in a larger supercell of 128 atoms at four k-points", "program": "Our DFT code, after the semilocal runs in VASP 6.6.1, with our own scripts for the search, the relaxations and the size correction", "known_error": "As it's run here, 22 levels of single acceptors were 0.12 eV from measured ones on average, or 29% of their mean depth. It gave no value for 2 more, which may be the harder ones. The tests of the method as it's run here weren't blind: the calculation, and our rules for which values count, were refined after results on those cases had been seen, though nothing was fitted to them."}, "values": {"host_band_gap_eV": 1.83, "stable_charges": [0, -1], "transition_levels": [{"charges": "0/-1", "above_valence_band_eV": 0.24, "below_conduction_band_eV": 1.59, "doubt": "Its hole may be widely spread, which in so small a cell makes it too deep"}]}}, "DD-RSH-CAM": {"method": {"name": "DD-RSH-CAM supercell at one k-point, with the atoms relaxed from where r²SCAN left them after a search in PBEsol, and corrected for its size, with r²SCAN's changes of energy in a larger supercell of 128 atoms at four k-points", "program": "Our DFT code, after the semilocal runs in VASP 6.6.1, with our own scripts for the search, the relaxations and the size correction", "known_error": "As it's run here, 20 levels of single acceptors were 0.53 eV from measured ones on average, or 122% of their mean depth, and mostly too deep. We count that as a miss. It gave no value for 4 more, which may be the harder ones. The tests of the method as it's run here weren't blind: the calculation, and our rules for which values count, were refined after results on those cases had been seen, though nothing was fitted to them."}, "values": {"stable_charges": null, "transition_levels": null}}}, "agreement": "The functionals r²SCAN and HSE06 agree that this defect can turn negative (an acceptor level), and that it is stable at a charge of 0 and −1. A level counts here however deep it is, and needn't dope the crystal. The defect has no settled list of charges in DD-RSH-CAM. The one level that can be compared is (0/−1): r²SCAN and HSE06 put it 4% and 13% of the way up their gaps, and differ by 9% of the gap. In r²SCAN it is taken as shallow, with a hydrogen-like model's depth. Levels that aren't settled in DD-RSH-CAM are left out of this comparison, and may differ more. These results aren't independent: the hybrids start from r²SCAN's structures and spins, or from each other's, and try no other charge, and r²SCAN takes HSE06's band edges.", "formation_energy_from_the_elements_in_mid_gap": {"about": "The guest comes from its element at 0 K, and any atom that it replaces returns to its own, so no compound limits their chemical potentials. The Fermi level is in the middle of HSE06's gap, and each method has its own lowest charge there. The elements have r²SCAN's structures and magnetic orders in each method, but for weak moments and moves worth under 0.05 eV, and any change that r²SCAN found in a larger supercell is added in each. Unless it's noted otherwise, the r²SCAN and rev-vdW-DF2 values are VASP's, shifted by our DFT code's difference from it on single points in r²SCAN. The HSE06 value comes from the same code and supercells as its levels, with no dispersion forces. The rev-vdW-DF2 value comes from single points in VASP on r²SCAN's structures and spins, at each charge within 0.5 eV of the lowest in r²SCAN. HSE06's and rev-vdW-DF2's formation energies haven't been checked against measurements.", "r²SCAN": {"program": "VASP, shifted towards our DFT code", "charge": -1, "energy_eV": 0.66}, "HSE06": {"program": "our DFT code", "charge": -1, "energy_eV": 0.71, "by_charge_with_fermi_level_at_valence_band_top_eV": {"0": 1.39, "−1": 1.62}}, "rev-vdW-DF2": {"program": "VASP, shifted towards our DFT code", "charge": -1, "energy_eV": 0.58}, "agreement": {"on_the_sign": "they agree", "spread_eV": 0.13, "spread_as_percent_of_the_mean_size": 20}}, "explaining_quantities": {"about": "These are for the first supercell, and the charges that came out stable, except those whose energy is only an estimate. Each functional relaxes from the last one's structure, and stops once it's predicted to gain under 8 meV more (16 in r²SCAN, after its first step), so distances may be a few hundredths of an Å off its own minimum, or still the last one's. One k-point can split bonds that should be equal, by as much as 6% for a soft centre in a narrow gap, and so a splitting of that size doesn't show a real distortion. A guest's move off its site may be false too. Orbitals are Kohn–Sham ones at the supercell's one k-point, which misses the band edges, and count from that functional's own valence-band top with no correction for the cell's charge, so they aren't transition levels. The nearest atoms needn't all be bonded.", "host_band_edges_on_r²SCAN's_structure_with_the_mean_potentials_aligned": {"r²SCAN": {"valence_band_top_eV": 0.0, "conduction_band_bottom_eV": 1.37}, "HSE06": {"valence_band_top_eV": -0.3, "conduction_band_bottom_eV": 1.52}}, "host_static_permittivity_in_r²SCAN_principal_values": [9.4, 9.4, 9.4], "r²SCAN": {"moments_and_shares": "within VASP's atomic spheres", "nearest_atoms_of_the_replaced_atom_Å": {"B": [2.07, 2.07, 2.08, 2.08]}, "by_charge": {"-1": {"no_atom_moved_in_this_functional": true, "nearest_atoms_Å": {"B": [2.07, 2.07, 2.08, 2.08]}, "guest_off_its_site_Å": 0.01, "largest_move_of_a_host_atom_Å": 0.02, "the_cell's_moment_μB": 0, "highest_filled_orbital": {"eV": -0.11, "percent_on_the_guest": 7}, "lowest_empty_orbital": {"eV": 1.99, "percent_on_the_guest": 1}}}}, "HSE06": {"moments_and_shares": "Hirshfeld's and Voronoi's, in our DFT code", "nearest_atoms_of_the_replaced_atom_Å": {"B": [2.07, 2.07, 2.08, 2.08]}, "by_charge": {"0": {"no_atom_moved_in_this_functional": true, "nearest_atoms_Å": {"B": [2.06, 2.06, 2.1, 2.1]}, "guest_off_its_site_Å": 0.01, "largest_move_of_a_host_atom_Å": 0.03, "the_cell's_moment_μB": 1, "moment_on_the_guest_μB": 0.07, "highest_filled_orbital": {"eV": -0.16, "percent_on_the_guest": 4}, "lowest_empty_orbital": {"eV": 0.28, "percent_on_the_guest": 5}}, "-1": {"no_atom_moved_in_this_functional": true, "nearest_atoms_Å": {"B": [2.07, 2.07, 2.08, 2.08]}, "guest_off_its_site_Å": 0.01, "largest_move_of_a_host_atom_Å": 0.02, "the_cell's_moment_μB": 0, "highest_filled_orbital": {"eV": -0.19, "percent_on_the_guest": 5}, "lowest_empty_orbital": {"eV": 2.46, "percent_on_the_guest": 1}}}}, "DD-RSH-CAM": {"moments_and_shares": "Hirshfeld's and Voronoi's, in our DFT code", "nearest_atoms_of_the_replaced_atom_Å": {"B": [2.07, 2.07, 2.08, 2.08]}, "by_charge": {"+1": {"is_settled": false, "no_atom_moved_in_this_functional": true, "nearest_atoms_Å": {"B": [2.05, 2.05, 2.12, 2.12]}, "guest_off_its_site_Å": 0.03, "largest_move_of_a_host_atom_Å": 0.05, "the_cell's_moment_μB": 0, "highest_filled_orbital": {"eV": -0.95, "percent_on_the_guest": 11}, "lowest_empty_orbital": {"eV": 0.47, "percent_on_the_guest": 4}}, "0": {"is_settled": false, "no_atom_moved_in_this_functional": true, "nearest_atoms_Å": {"B": [2.06, 2.06, 2.1, 2.1]}, "guest_off_its_site_Å": 0.01, "largest_move_of_a_host_atom_Å": 0.03, "the_cell's_moment_μB": 1, "moment_on_the_guest_μB": 0.06, "highest_filled_orbital": {"eV": -0.14, "percent_on_the_guest": 4}, "lowest_empty_orbital": {"eV": 0.43, "percent_on_the_guest": 5}}, "-1": {"is_settled": false, "no_atom_moved_in_this_functional": true, "nearest_atoms_Å": {"B": [2.07, 2.07, 2.08, 2.08]}, "guest_off_its_site_Å": 0.01, "largest_move_of_a_host_atom_Å": 0.02, "the_cell's_moment_μB": 0, "highest_filled_orbital": {"eV": -0.18, "percent_on_the_guest": 4}, "lowest_empty_orbital": {"eV": 2.42, "percent_on_the_guest": 1}}}}}, "structure": {"host": {"relaxed_in": "r²SCAN", "relaxed_by": "our DFT code", "cell": {"a": 4.784}, "sites": [["B", "4a", 0, 0, 0], ["As", "4c", 0.25, 0.25, 0.25]], "starting_structure": "a measured one from the Crystallography Open Database"}, "defect_in_r²SCAN": {"supercell_vectors_Å": [[-7.177, 0.0, 7.177], [0.0, 7.177, 7.177], [-7.177, 7.177, 0.0]], "the_16_nearest_atoms_from_the_guest_by_charge_Å": {"-1": [["B", -1.2, -1.2, -1.18], ["B", 1.2, 1.2, -1.18], ["B", 1.19, -1.19, 1.21], ["B", -1.19, 1.19, 1.21], ["As", -0.01, -2.39, -2.38], ["As", 0.01, 2.39, -2.38], ["As", -2.38, 2.38, 0.02], ["As", 2.38, -2.38, 0.02], ["As", -2.39, -0.01, -2.38], ["As", 2.39, 0.01, -2.38], ["As", 0.01, -2.39, 2.39], ["As", -0.01, 2.39, 2.39], ["As", 2.39, -0.01, 2.39], ["As", -2.39, -2.39, 0.0], ["As", 2.39, 2.39, 0.0], ["As", -2.39, 0.01, 2.39]]}}}, "notes": {"on all the methods": ["Charges from +1 to −1 were calculated, in a supercell of 54 atoms whose images lie 10.1 Å apart. There, at one mean-value k-point, away from Γ, VASP relaxed 16 defect structures with PBEsol, and then, with r²SCAN, the best at each charge that the defect held. A relaxation stops, often at its first step in the second functional, once it is predicted to gain under 4 meV more in the first or 8 meV in the second (16 after its first step), and that gain is counted. One that runs out of steps may have up to 50 meV left. The size correction (after Kumagai and Oba) uses a static permittivity of 9.4. Of the structures in PBEsol, 8 began from random distortions, at charges of +1 and −1. Where PBEsol left other forms near the best there, the lowest few were relaxed in r²SCAN too. That stage found no clearly lower state that is counted.", "Every value leaves out spin–orbit coupling, which in r²SCAN narrows the host's gap by 0.07 eV (5%).", "The host was relaxed with its symmetry kept. On a coarser k-mesh that both codes took, VASP's gap with the supercell's PAW files differs from our DFT code's in HSE06 by +0.004 eV (+0.2%), and in DD-RSH-CAM by +0.047 eV (+2.6%). The conduction-band bottom is set by our DFT code's gap, so depths below it from VASP's cells would change by as much against VASP's own.", "DD-RSH-CAM's share of exact exchange comes from the electronic permittivity in r²SCAN, and wasn't made self-consistent. Fitted to the screening in the random-phase approximation on r²SCAN's bands, its inverse range is 1.37 Å⁻¹.", "The search can still miss a lower structure. In 91 settled defects of a random sample, twelve further random starting structures at each charge that they held lowered the least energy at some Fermi level by over 0.1 eV in 11, in r²SCAN's first supercell. The median of those falls was 0.4 eV (17% of the gap), and the largest 1.9 eV. Counting unstable charges too, 27 of 424 states fell by over 0.1 eV. This record's values include no such further random structures.", "To scale any error here, 0.1 eV is 5.5% of this crystal's gap in HSE06. The tests and other runs of ours that the methods' notes cite mostly used earlier builds of the programs."], "on r²SCAN": ["Aligned by the mean electrostatic potential, HSE06's valence-band top lies 0.30 eV below r²SCAN's, and its conduction-band bottom 0.15 eV above r²SCAN's, whose gap is 1.37 eV with the supercell's settings. Unless it is said below, a deep level stays put while those edges move, so its depth changes by that edge's shift.", "With r²SCAN, VASP also relaxed the states that are stable or nearly so in a larger supercell, of 128 atoms whose images lie 13.5 Å apart, and corrected them likewise. That changed their energies by −0.08 eV at +1 and 0.00 eV at −1. In that cell they and the perfect crystal were last relaxed with four k-points in place of one, which by itself changed their energies by up to 0.01 eV, except that a state with a trapped or a widely spread carrier kept one, and takes that change from a state without it. The results include those changes, while the structures are the first cell's. Any other charge takes the change of the nearest one that was repeated. Counting from the valence-band top, the first cell alone gave (0/−1) shallow, about 0.073 eV from the valence-band top by a hydrogen-like model.", "The level (0/−1) is shallow: no deeper state of its hole was found by a search that began in PBEsol, and a hydrogen-like model with a calculated band mass of 0.47 free-electron masses binds it by roughly 0.073 eV.", "At a charge of −1, it has 4 B at 2.07 Å, where As had 4 B at 2.07 Å.", "These energies put the crystal 23 meV per atom above its competing phases of other formulas, which is within the functional's error, so it is taken as level with them, which narrows the chemical potentials' range or fixes them.", "With the Fermi level at the valence-band top, the formation energy is 1.69 eV at a charge of +1. By these runs that charge is never stable, and in a larger cell the defect may not keep it.", "With the Fermi level less than 0.07 eV below the conduction-band bottom its energy is below zero, so it would form until it had pushed the Fermi level back.", "The chemical potentials rest on energies at 0 K in r²SCAN, by our DFT code, of the elements, the host and any competing phases, each relaxed within its symmetry and searched for lower magnetic states in small cells. Those phases were picked from lists of known and predicted crystals by earlier calculations and learned potentials' estimates, so one may have been missed. Unmeasured cells that seem to be only the host with a little of the guest weren't counted.", "Only the nearest neighbours are listed, so longer bonds may be left out."], "on HSE06": ["Our DFT code then relaxed the perfect cell and three of the defect's structures in HSE06, on the same lattice. The perfect cell's atoms hardly moved. The valence-band top is the perfect cell's highest level, moved by HSE06's step from its k-point to the true top, and the gap of 1.8 eV is HSE06's by our DFT code.", "A carrier is widely spread in the hybrid. In so small a cell such a hole's exchange with itself and the size correction tend to make its level too deep, and it may really be shallow.", "At each structure's end our DFT code searched for a lower electronic state, with the net spin free. The atoms were held in that search, so it can miss a state that is lower only once they have moved. For the states that count it found none more than 0.03 eV lower.", "With r²SCAN, VASP also relaxed the states that are stable or nearly so in a larger supercell, of 128 atoms whose images lie 13.5 Å apart, and corrected them likewise. That changed their energies by −0.08 eV at +1 and 0.00 eV at −1. In that cell they and the perfect crystal were last relaxed with four k-points in place of one, which by itself changed their energies by up to 0.01 eV, except that a state with a trapped or a widely spread carrier kept one, and takes that change from a state without it. HSE06 wasn't run in that cell, and its energies at those charges are given the same changes. Any other charge takes the change of the nearest one that was repeated.", "As the Fermi level rises through the gap, the defect's charge goes from 0 to −1. (0/−1) lies 0.24 eV above the valence-band top and 1.59 eV below the conduction-band bottom. No positive state was found to be stable in the gap (though the crossing (+1/0) lies only 0.01 eV inside the valence band).", "Counting from the valence-band top, the study from r²SCAN's energies, in the same gap, has (0/−1) shallow, about 0.073 eV from the valence-band top by a hydrogen-like model.", "At a charge of −1, it has 4 B at 2.07 Å, where As had 4 B at 2.07 Å. At a charge of 0, with one unpaired electron, it has 4 B at 2.06 to 2.10 Å, where As had 4 B at 2.07 Å.", "The defect's own relaxation in HSE06 gained 0.00 eV at +1, 0.00 eV at 0 and 0.00 eV at −1. At a charge of 0 a carrier has a wide orbital, which in so small a cell gains up to 0.18 eV too much by exchange with itself, so it may be bound that much less.", "The following capture's numbers are only for information, and aren't settled, since a carrier has a wide orbital, which so small a cell confines. At a charge of 0 the defect can capture an electron from the conduction-band bottom, which frees 1.59 eV. The atoms then move, by 0.3 amu^½ Å in mass-weighted distance, and give 0.07 eV to phonons, so the emission peaks at 1.52 eV. They relax too little within the cell for the phonons' energy to be told from noise, but by a classical estimate the band is 0.14 eV wide at half its height at 300 K. As it came, that energy is 84 meV, for a Huang–Rhys factor of 0.8, which is only for information. The two states' parabolas cross 8.4 eV up, which is the classical barrier to capture without light. Any error in HSE06's gap passes into these energies.", "Only the nearest neighbours are listed, so longer bonds may be left out."], "on DD-RSH-CAM": ["Our DFT code then relaxed the perfect cell and three of the defect's structures in DD-RSH-CAM, on the same lattice. The perfect cell's atoms hardly moved. The valence-band top is the perfect cell's highest level, moved by DD-RSH-CAM's step from its k-point to the true top, and the gap of 1.8 eV is DD-RSH-CAM's by our DFT code. DD-RSH-CAM's share of exact exchange falls from 100% at short range to 11% at long range, which is the inverse of the crystal's electronic permittivity, and is half way between at 0.3 Å.", "At each structure's end our DFT code searched for a lower electronic state, with the net spin free. The atoms were held in that search, so it can miss a state that is lower only once they have moved. For the states that count it found none more than 0.03 eV lower.", "With r²SCAN, VASP also relaxed the states that are stable or nearly so in a larger supercell, of 128 atoms whose images lie 13.5 Å apart, and corrected them likewise. That changed their energies by −0.08 eV at +1 and 0.00 eV at −1. In that cell they and the perfect crystal were last relaxed with four k-points in place of one, which by itself changed their energies by up to 0.01 eV, except that a state with a trapped or a widely spread carrier kept one, and takes that change from a state without it. DD-RSH-CAM wasn't run in that cell, and its energies at those charges are given the same changes. Any other charge takes the change of the nearest one that was repeated.", "Its levels in DD-RSH-CAM aren't settled, since at a charge of +1 and 0 a carrier has a wide orbital, which in so small a cell gains up to 0.2 eV too much by exchange with itself.", "Counting from the valence-band top, the study from r²SCAN's energies, in HSE06's gap of 1.8 eV, has (0/−1) shallow, about 0.073 eV from the valence-band top by a hydrogen-like model.", "These further numbers aren't settled. By DD-RSH-CAM's own states, at +1, 0 and −1, (+1/0) lies 0.07 eV above the valence-band top, and (0/−1) lies 0.32 eV above the valence-band top. The energy of so spread a hole depends on the cell. At its one k-point, the perfect crystal's highest filled level lies 0.37 eV below the valence-band top, and the hole gains up to 0.22 eV by exchange with itself."]}, "run_times": ["HSE06 single point, with a search for lower states, in our DFT code, 2 runs (54 atoms): 40 to 76 s each on 8 vCPUs (AMD EPYC, Intel Xeon).", "HSE06 relaxation, with a search for lower states, in our DFT code, 4 runs (54 atoms): 43 to 384 s each on 8 vCPUs (AMD EPYC, Intel Xeon).", "HSE06 band edges of the host in our DFT code (2 atoms): 4 s on 16 vCPUs (AMD EPYC).", "DD-RSH-CAM single point, with a search for lower states, in our DFT code (54 atoms): 85 s on 8 vCPUs (AMD EPYC).", "DD-RSH-CAM relaxation, with a search for lower states, in our DFT code, 4 runs (54 atoms): 68 to 280 s each on 8 vCPUs (AMD EPYC, Intel Xeon).", "DD-RSH-CAM band edges of the host in our DFT code (2 atoms): 4 s on 16 vCPUs (AMD EPYC).", "HSE06 single point of a reference in our DFT code, 2 runs (2 atoms): 16 to 28 s each on 8 vCPUs (AMD EPYC).", "r²SCAN single point, with a search for lower states, in our DFT code, 2 runs (54 atoms): 49 to 57 s each on 8 vCPUs (Intel Xeon).", "r²SCAN single point of a reference in our DFT code, 2 runs (2 atoms): 4 to 5 s each on 8 vCPUs (AMD EPYC)."]}